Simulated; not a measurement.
{"formula": "Ga4As3N", "space_group": "P-43m", "property": "barrier to an atom's migration", "of": {"atom": "N", "mechanism": "interstitial", "path": "the easiest"}, "method": {"name": "r²SCAN in a supercell, on paths from nudged elastic bands in the learned potential PET-MAD", "program": "The DFT code, with UPET 0.3.1 and ASE 3.30 for the paths"}, "notes": ["The barrier is the least energy, above the lowest form of one isolated interstitial, at which the hops that were found join into an endless path. The energy to make the interstitial, its binding to other defects, and zero-point motion are left out.", "The potential's own values and the hops' lengths come from structures that the learned potential PET-MAD relaxed and DFT didn't. The potential was trained on r²SCAN.", "Fixed settings of the search for hops, unless a run says otherwise: BFGS relaxes the defect's forms to 0.015 eV/Å or for 150 steps, whichever comes first. A band starts with 5 to 9 images between its ends, and has springs of 1 eV/Å² and the improved tangent. FIRE moves it to 0.3 eV/Å or for 25 steps, and then, with its top image climbing and looser limits for the others, to 0.04 eV/Å or for 80 steps. A band that passes a resting place is split there. A top image that hasn't settled is then moved on its own, by BFGS. A hop is given up if its ends relax to other places, if over 0.12 eV/Å is left on its top image, or if an atom jumps over 2.2 Å between images. In a larger cell BFGS relaxes each form and saddle to 0.01 eV/Å or for 110 steps, with a saddle kept from moving along its band. Any band still running 120 minutes into the search is stopped, and so is any relaxation at 180 minutes.", "Fixed settings of DFT's correction of a hop: it takes up to 10 quasi-Newton steps, which start from the potential's force constants and move no atom over 0.2 Å. They end once the next is predicted to change the energy by under 0.02 eV, or 0.06 after the last that is allowed, and that change is added. A saddle whose first forces reach 0.15 eV/Å (rms) is also tested by a step off it, if any step is left."], "caution": "Some of these results are doubtful; see the notes after them.", "structure": {"cell": {"a": 5.374}, "sites": [["Ga", "4e", 0.2226, 0.2226, 0.2226], ["As", "3c", 0, 0.5, 0.5], ["N", "1a", 0, 0, 0]], "relaxed_in": "r²SCAN", "starting_structure": "an ordered model of a disordered alloy, made by putting other elements into a structure from the Materials Project or the Crystallography Open Database and relaxing it with the learned potential PET-OMat"}, "values": {"barrier_eV": 1.71, "path_crosses_the_crystal": "in all three directions", "hops_calculated_in_DFT": [{"between": "form B and form C", "length_Å": 1.18, "saddle_above_the_lowest_form_eV": 0.89}, {"between": "form B and form B", "length_Å": 1.4, "direction": "along ⟨110⟩", "saddle_above_the_lowest_form_eV": 1.71}], "energy_above_the_lowest_form_eV": {"form B": 0.0, "form A": 0.27}, "neighbours_of_the_moving_atom": {"at_the_limiting_saddle": "1 As at 1.76 Å and 1 Ga at 1.81 Å", "nearest_other_atom_there": "N at 2.75 Å", "nearest_As_there_had_they_not_moved": "1.36 Å"}, "by_the_learned_potential_alone": {"barrier_without_size_correction_eV": 1.38, "energies_along_the_limiting_hop_without_size_correction_eV": [0.1, 0.33, 1.07, 1.38, 1.01, 0.3, 0.1], "limiting_hop_bows_by_Å": 0.7}}, "ground_state": {"method": "r²SCAN", "program": "dft", "energy_above_hull_meV_per_atom": 221, "magnetic_order": "none"}, "notes_on_the_results": {"notes": ["The supercell has 64 atoms and repeats every 10.7 Å, with the crystal's lattice held. The interstitial is neutral, since the crystal comes out as a metal. If the real one has a gap, its interstitial may be charged, and have another barrier.", "As the potential relaxes it in this supercell, without DFT, the interstitial can rest in several forms. Form A is at (0.00, 0.00, 0.13), with 2 Ga at 1.95 Å and 1 N at 1.35 Å. Form B, which is 0.09 eV higher, is at (0.00, 0.30, 0.50), with 1 As at 1.78 Å and 2 Ga at 1.90 Å. Form C, which is 0.79 eV higher, is at (0.19, 0.19, 0.46), with 1 Ga at 1.86 Å and 2 As at 1.91 Å.", "For the other form, DFT's energy is that of a structure which the potential relaxed and DFT didn't, since DFT's forces on it were already small.", "The barrier isn't corrected for the strain between the defect and its periodic copies, which is often worth 0.1 eV. The potential's correction, from a cell of 256 atoms (18.6 Å), wasn't applied, since the potential is too far from r²SCAN here.", "On the potential's interstitial and saddle, r²SCAN found forces of 0.09 eV/Å (rms). Relaxing them in r²SCAN moved atoms by up to 0.20 Å. That took 1 step for the interstitial and 1 step for the saddle.", "In the supercell the potential has 1.38 eV for the saddle that limits its own easiest path, and on the same structures, with no atom moved, a second potential, PET-OMat, has 1.30 eV.", "The search follows a limited number of forms and hops, and can miss a lower path. Of 4 candidate hops, 3 were followed to a saddle.", "The remaining notes are on the crystal's structure and ground state.", "The ground state's bands, in r²SCAN, touch or overlap only slightly, and that functional can close a real gap."]}, "run_times": {"this_property": ["The learned potential PET-MAD, relaxations and nudged elastic bands for an interstitial's hops (65 atoms, at least 3 paths, minima and saddles relaxed again with 257 atoms): 1.9 min on 16 vCPUs (Intel Xeon).", "The learned potential PET-MAD, finite-difference Hessian to precondition DFT's steps, 4 runs (65 atoms): 45 to 56 s each on 4 vCPUs (AMD EPYC), summing to 3.3 min.", "r²SCAN single point, 7 runs (65 atoms, 54 k-points): 65 s to 3.6 min each on 16 vCPUs (AMD EPYC), summing to 17 min.", "Together these used 5.3 vCPU-hours."]}}